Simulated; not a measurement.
{"formula": "Zn2Ti3O8", "space_group": "P6_3mc", "property": "elastic stiffness", "method": {"name": "r²SCAN, from the stresses under strains of about 1% with the atoms relaxed, at 0 K", "program": "dft", "known_error": "In our tests of r²SCAN on semiconductors and insulators without moments, the bulk modulus was typically 6% from the measured one (167 crystals), and the shear modulus 4%, mostly too high (57)."}, "notes": ["The constants are the independent ones, in Voigt's notation, with x along a and y in the plane of a and b.", "The first three moduli are a polycrystal's, as Hill's means of Reuss's and Voigt's bounds, and they give the sound speeds and the Debye temperature. The hydrostatic bulk modulus is a single crystal's, in the limit of zero pressure. The minimum conductivity is Cahill's estimate of what vibrations alone would carry in the same solid fully disordered, at high temperature, and isn't the crystal's.", "An elastically stable crystal can still have unstable vibrations.", "The remaining notes are on the crystal's structure and ground state.", "The gap in r²SCAN is typically 20 to 30% too narrow, by our tests."], "caution": "Some of these results are doubtful; see the notes after them.", "values": {"bulk_modulus_GPa": 164, "shear_modulus_GPa": 56.3, "young_modulus_GPa": 151, "poisson_ratio": 0.35, "elastically_stable": true, "elastic_constants_GPa": {"C11": 352, "C12": 137, "C13": 94.8, "C33": 198, "C44": 23.8}, "density_g_per_cm3": 4.72, "hydrostatic_bulk_modulus_GPa": 156, "bulk_modulus_bounds_GPa": [156, 173], "shear_modulus_bounds_GPa": [43.2, 69.3], "universal_anisotropy_index": 3.1, "bulk_over_shear_modulus": 2.92, "young_moduli_along_x_y_z_GPa": [279, 279, 161], "linear_compressibilities_along_x_y_z_per_TPa": [1.31, 1.31, 3.8], "longitudinal_sound_speed_km_per_s": 7.12, "transverse_sound_speed_km_per_s": 3.45, "mean_sound_speed_km_per_s": 3.88, "debye_temperature_K": 521, "minimum_lattice_thermal_conductivity_W_per_m_K": 1.6}, "measured": ["Measured on ZnTi1.5O4 (alloy, spinel, Fd-3m): density 4.52 g/cm³ (X-ray density)."], "structure": {"cell": {"a": 5.916, "c": 9.337}, "sites": [["Zn", "2b", "1/3", "2/3", 0], ["Zn", "2b", "1/3", "2/3", 0.388], ["Ti", "6c", 0.1624, 0.8376, 0.6741], ["O", "2a", 0, 0, 0.0665], ["O", "2b", "1/3", "2/3", 0.7851], ["O", "6c", 0.1622, 0.8378, 0.2737], ["O", "6c", 0.4824, 0.5176, 0.5518]], "relaxed_in": "r²SCAN", "starting_structure": "a calculated one from the Materials Project"}, "ground_state": {"method": "r²SCAN", "program": "dft", "energy_above_hull_meV_per_atom": 42, "magnetic_order": "none"}, "notes_on_the_results": {"notes": ["The crystal is so anisotropic that its polycrystal's shear modulus, and what follows from that, is only a rough guide.", "The remaining notes are on the crystal's structure and ground state.", "The crystal lies 42 meV per atom above another structure of this formula, one from the Materials Project in space group P4_332."]}, "run_times": {"this_property": ["r²SCAN relaxation in a fixed cell for the elastic constants, 5 runs (26 atoms, 75 k-points): from 50 s (5 steps) to 4.4 min (7 steps) on 4 vCPUs, summing to 10 min."]}}